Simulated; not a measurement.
{"formula": "RhAsS", "space_group": "Pca2_1", "property": "elastic stiffness", "method": {"name": "r²SCAN, from the stresses under strains of about 1% with the atoms relaxed, at 0 K", "program": "dft", "known_error": "In our tests of r²SCAN on semiconductors and insulators without moments, the bulk modulus was typically 6% from the measured one (167 crystals), and the shear modulus 4%, mostly too high (57)."}, "notes": ["The constants are the independent ones, in Voigt's notation, with x along a and y in the plane of a and b.", "The first three moduli are a polycrystal's, as Hill's means of Reuss's and Voigt's bounds, and they give the sound speeds and the Debye temperature. The hydrostatic bulk modulus is a single crystal's, in the limit of zero pressure. The minimum conductivity is Cahill's estimate of what vibrations alone would carry in the same solid fully disordered, at high temperature, and isn't the crystal's.", "An elastically stable crystal can still have unstable vibrations.", "The remaining notes are on the crystal's structure and ground state.", "The gap in r²SCAN is typically 20 to 30% too narrow, by our tests."], "structure": {"cell": {"a": 5.808, "b": 5.818, "c": 5.8}, "sites": [["Rh", "4a", 0.0001, 0.2469, 0], ["As", "4a", 0.1145, 0.6339, 0.1146], ["S", "4a", 0.1133, 0.1366, 0.3875]], "relaxed_in": "r²SCAN", "starting_structure": "a calculated one from the Open Quantum Materials Database"}, "values": {"bulk_modulus_GPa": 155, "shear_modulus_GPa": 102, "young_modulus_GPa": 250, "poisson_ratio": 0.23, "elastically_stable": true, "elastic_constants_GPa": {"C11": 337, "C12": 63.3, "C13": 65.3, "C22": 338, "C23": 62.5, "C33": 340, "C44": 83.3, "C55": 81.7, "C66": 83.9}, "density_g_per_cm3": 7.11, "hydrostatic_bulk_modulus_GPa": 155, "bulk_modulus_bounds_GPa": [155, 155], "shear_modulus_bounds_GPa": [98.5, 105], "universal_anisotropy_index": 0.31, "bulk_over_shear_modulus": 1.53, "young_moduli_along_x_y_z_GPa": [316, 319, 319], "linear_compressibilities_along_x_y_z_per_TPa": [2.15, 2.16, 2.13], "longitudinal_sound_speed_km_per_s": 6.39, "transverse_sound_speed_km_per_s": 3.78, "mean_sound_speed_km_per_s": 4.19, "debye_temperature_K": 491, "minimum_lattice_thermal_conductivity_W_per_m_K": 1.2}, "measured": ["Measured on RhAsS (pyrite-type derivative): density 7.22 g/cm³ (298 K, X-ray density).", "Measured on RhAsS (pyrite type, Pa-3): density 7.22 g/cm³ (298 K, X-ray density)."], "ground_state": {"method": "r²SCAN", "program": "dft", "energy_above_hull_meV_per_atom": 0, "magnetic_order": "none"}, "run_times": {"this_property": ["r²SCAN relaxation in a fixed cell for the elastic constants, 6 runs (12 atoms, 96 k-points): from 16 s (4 steps) to 24 s (5 steps) on 16 vCPUs (AMD EPYC), summing to 1.9 min."]}}